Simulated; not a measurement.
{"formula": "Zr3PdGa3", "space_group": "C2/m", "property": "orbital make-up of the electronic states", "method": {"name": "r²SCAN, with Löwdin's projections of the states", "program": "our DFT code", "known_error": "In our tests on 61 crystals, our DFT code and VASP agreed within 0.05 eV on a centre and 1 point on a share nine times in ten, but another choice of orbitals often changes a share by 10 to 60% of itself, and typically moves a centre by 0.1 eV, or by 0.3 for an early metal's d and 0.7 for a metal's p."}, "notes": ["Our DFT code projects the states on free atoms' orbitals, made orthogonal by Löwdin's method, and our own script averages over energy, so counts and shares are approximate.", "A shell's centre is the mean energy of the middle 80% of its filled states, over all its element's atoms, and its marks are the means around their 10% and 90% points. Its count includes its share of the bonds, so a formally empty shell has one too.", "Energies are from the Fermi level, and states are counted down to −12 eV, or −17 for Zr 4d, Ga 4s and Ga 4p. A shell may have gaps between its marks, so its centre is a mean and needn't be a level. Weight in a distant band can pull a mark far out, and the centre too.", "Densities of states are of both spins, and are converged to about 5%, except beside narrow peaks and in dips. Those at the Fermi level are averaged over about 0.1 eV, so beside a steep edge they take in its tail.", "The rest of the states lies in shells that aren't named, such as most elements' outer s, or in no orbital, as between the atoms. Most metals' empty p shells aren't projected on, so their neighbours' counts and shares take in part of that weight."], "values": {"filled_shells": {"Zr 4d": {"electrons_per_atom": 2.9, "centre_eV": -1.66, "lower_mark_eV": -5.3, "upper_mark_eV": -0.3}, "Pd 4d": {"electrons_per_atom": 9.2, "centre_eV": -3.72, "lower_mark_eV": -5.0, "upper_mark_eV": -2.2}, "Ga 4s": {"electrons_per_atom": 1.1, "centre_eV": -6.69, "lower_mark_eV": -8.7, "upper_mark_eV": -2.7}, "Ga 4p": {"electrons_per_atom": 2.4, "centre_eV": -2.46, "lower_mark_eV": -6.0, "upper_mark_eV": -0.6}}, "states_at_the_fermi_level_per_eV_per_atom": 0.56, "mean_states_per_eV_per_atom_in_ranges_from_the_fermi_level": {"−1.5 to 0 eV": 0.81, "−0.3 to 0 eV": 0.61, "0 to 0.3 eV": 0.58, "0 to 1.5 eV": 0.48}, "shares_at_the_fermi_level_percent": {"Zr 4d": 72, "Ga 4p": 16, "Pd 4d": 7, "Ga 4s": 1, "the rest": 4}, "states_at_the_fermi_level_per_eV_per_atom_of_its_element": {"Zr 4d": 0.94, "Pd 4d": 0.26, "Ga 4s": 0.012, "Ga 4p": 0.21}}, "structure": {"cell": {"a": 10.332, "b": 4.017, "c": 13.261, "beta": 109.49}, "sites": [["Zr", "4i", 0.0215, 0, 0.3754], ["Zr", "4i", 0.1087, 0, 0.9216], ["Zr", "4i", 0.237, 0, 0.2254], ["Pd", "4i", 0.2674, 0, 0.6005], ["Ga", "4i", 0.3762, 0, 0.4508], ["Ga", "4i", 0.3848, 0, 0.9266], ["Ga", "4i", 0.479, 0, 0.7717]], "relaxed_in": "r²SCAN", "starting_structure": "a calculated one from the Alexandria database"}, "ground_state": {"method": "r²SCAN", "program": "our DFT code", "energy_above_hull_meV_per_atom": 33, "magnetic_order": "none"}, "notes_on_the_results": {"notes": ["Within 1.5 eV of the Fermi level the density of states, per eV and atom and averaged over about 0.1 eV, is highest (0.95) at −0.65 eV. It stays above half of that from −2.12 to +0.38 eV, which reaches beyond those 1.5 eV. Within 1.5 eV of the Fermi level it is lowest (0.30) at +1.45 eV."]}, "run_times": {"this_property": ["Our DFT code, r²SCAN single point with density of states (14 atoms, 10×10×10 k-mesh, 18×18×18 k-mesh for the density of states): 7.1 min on 16 vCPUs (Intel Xeon)."]}}